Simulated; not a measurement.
{"title": "HCl turning OH into H₂O, on hydroxylated hexagonal La₂O₃(0001), with 10.0 OH per nm²", "sort": "an anion's removal by an acid", "process": "chemical etching, by neutral molecules or atoms in a vacuum, with no ions, light or solvent", "equation": "*La + *OH + HCl(g) → *La–Cl + H₂O(g)", "notation": "A star marks an atom that is bound to the rest of the solid, a dot a dangling bond, and (g) one molecule or atom in the gas.", "surface": "hydroxylated hexagonal La₂O₃(0001), with 10.0 OH per nm².", "molecules": ["HCl, hydrogen chloride"], "series": [{"series": "A molecule parts over two of the surface's atoms (the proton's relay: none; the surface: hydroxylated hexagonal La₂O₃(0001), with 10.0 OH per nm²; the atoms to which its halves are drawn: La and OH)", "what_changes": "the etchant", "here": "HCl"}, {"series": "A molecule parts over two of the surface's atoms (the etchant: HCl; the surface: hydroxylated hexagonal La₂O₃(0001), with 10.0 OH per nm²; the atoms to which its halves are drawn: La and OH)", "what_changes": "the proton's relay", "here": "none"}, {"series": "A molecule parts over two of the surface's atoms (the etchant: HCl; the proton's relay: none; the atoms to which its halves are drawn: a cation and OH)", "what_changes": "the surface and its site", "here": "hydroxylated hexagonal La₂O₃(0001), with 10.0 OH per nm²; La and OH"}], "method": {"slab": "The slab was cut from the bulk crystal, with 2 layers of five planes, of which the lowest is held. Water was split on it, at places that were sought with the learned potential PET-MAD and ranked in r²SCAN+rVV10. Its top layer is an oxyhydroxide, with one OH in twelve buried. Its back is bare and relaxed. For this record DFT relaxed all but the 45 held atoms of the slab's 108 (La₃₆H₁₂O₆₀), in a periodic cell of 11.79 by 11.79 Å at 120° (1.20 nm²) that is 27.5 Å high. The cell's sides and the held atoms' places were set beforehand, with our DFT code, another plane-wave PAW code.", "dft": "Plane-wave PAW DFT in VASP 6.6.1, with a cutoff of 500 eV, the Γ point alone, Gaussian smearing of 0.01 eV and a dipole correction. Each gas is one molecule in a box, at the same cutoff. The PAW datasets are VASP's Cl_h, H_GW, La_GW and O_GW_new, whose projectors are applied in real space on slabs. Structures were converged on r²SCAN+rVV10's own forces, to 0.03 eV/Å unless a doubt says otherwise, by our optimiser, in which a learned potential only chooses the next point. Each energy is then a single point from a fresh start, with its total moment held at a whole number. Where a closed shell on a slab had orbitals that polarise easily, or a narrow gap, a start with opposed moments was tried too, and a triplet if that won, if the gap was narrow or, in r²SCAN+rVV10, if one atom had filled and empty levels close together. A molecule with a small gap was tried at other total moments. Other methods began from r²SCAN+rVV10's moments, and on a slab kept an open shell's total. The lowest state is given, and that search can miss a lower one. The values in HSE06-D3(BJ), rev-vdW-DF2 and RPBE are such single points on r²SCAN+rVV10's structures, and not those methods' own minima or saddles. RPBE has no dispersion term, so can put a state that dispersion binds, as it does a large adsorbed molecule, far too high. Short launches in RPBE start each run, seed its spins, and print the charges of r²SCAN+rVV10's orbitals, which they then hold still. Their energies and forces, of which VASP can warn, aren't used. HSE06's exact exchange is on VASP's coarser grid (PRECFOCK = Fast), which by an estimate puts about 1% of such cases off by 0.02 to 0.05 eV, or over 10% of a small value.", "search": "Paths were searched with the potential PET-MAD (PET-MAD-S 1.6, learned from r²SCAN without spin), with D3(BJ) added. From 16 choices of reacting atoms it relaxed 156 poses with the bonds half made, tried to climb from 26 of them to saddles, and drove the bonds from 16 other starts, and found 12 paths, repeats included. One of the lowest paths was then tried in DFT. A lower path, or another reaction altogether, may exist. Any barrier between the gas and the path's start wasn't searched for in DFT. Beside those counts, a second search from 40 new starts, with another learned potential, offered DFT two further paths. The lowest product was also sought by a second search, from new starts.", "zero_point_terms": "They are harmonic, from the vibrations of 14 atoms at and around the reacting bonds, with all the others held. DFT's are from central differences of 0.03 Å, which soften the turning of an X–H, so that a free H₂'s or HF's reads up to about 200i cm⁻¹. "}, "known_errors": ["This sort of step hasn't been checked against measurements. Where 17 saddles from the same search were set against experiments, mostly for small molecules on silicon and metals, r²SCAN+rVV10's energy from the gas was off by 0.38 eV on average (70% of their mean size), and too low in 16. These checks, and any counts of repeated searches, are from calculations in our DFT code, another code. The quickest 26 of 28 steps that were searched afresh in both codes had the same sort of outcome, though in one a search found only a part of the path. Their r²SCAN+rVV10 barriers and other energies differed by a mean 0.018 eV (under 2%), and by at most 0.05 eV but for two reaction energies (0.13 and 0.28 eV), whose searches probably found different products. The other 2 weren't compared.", "In a random 44 steps with a whole barrier, a harder search from another seed moved that by a mean 0.04 eV (3%), and lowered no highest saddle by over 0.05 eV, but in two it found only a barrier 0.3 or 0.5 eV (5 or 48%) higher. Of eight with a partial or stray path, it lowered one by 1.05 eV (75% of those barriers' mean). Of 11 with no barrier, it gave a saddle in one. ", "Energies are electronic ones, extrapolated to no smearing, with no zero-point, thermal or entropy terms and no spin–orbit coupling. They hold for this slab and coverage, and the slab's size wasn't varied for this case."], "doubts": ["The ending has many forms. This is the lowest that a search found in this cell, and an adsorbate may bring about a lower one."], "reacting_bonds": {"mechanism_searched": "The molecule's Cl goes to La. Its H goes to OH, which leaves as H₂O.", "site_and_mechanism": "over two bonded atoms", "bonds_to_form": ["La76–Cl109", "O88–H110"], "bonds_to_break": ["Cl109–H110"], "bonds_free_to_break_or_stay": ["O88–La74", "O88–La76", "O88–La80"]}, "outcome": "No barrier was found along this path. DFT followed it downhill to the reacted state. It starts 0.27 eV below the reactants apart, with the gas's nearest atom 2.5 Å from one of the surface's. The step's largest rise is from the path's end to the products apart. Once what leaves is taken away, Cl109 moves by 3.0 Å and bonds to La74 and La80. No path with both motions was calculated, and one may rise higher.", "values": [{"quantity": "barrier from the path's start to its end", "definition": "No saddle was found, in r²SCAN+rVV10. The other methods didn't test that.", "eV": {"r²SCAN+rVV10": 0.0}}, {"quantity": "largest rise", "definition": "Each method's own largest rise from one state to a later one, between the reactants and the products, among the states that it calculated. In r²SCAN+rVV10 it's from the path's end to the products apart.", "eV": {"r²SCAN+rVV10": 0.38, "HSE06-D3(BJ)": 0.28, "rev-vdW-DF2": 0.31, "RPBE": 0.0}, "agreement": "The slab's 3 methods with dispersion span 0.10 eV, or 26% of r²SCAN+rVV10's value.", "zero_point_term_to_add_eV": {"r²SCAN+rVV10": -0.13}}, {"quantity": "reaction energy", "definition": "The energy of the products apart less that of the reactants apart. It's negative where the step releases energy. The surface after was relaxed from this path's end, and may not be in its lowest form.", "eV": {"r²SCAN+rVV10": -1.3, "HSE06-D3(BJ)": -1.45, "rev-vdW-DF2": -1.19, "RPBE": -0.98}, "agreement": "The slab's 3 methods with dispersion agree on the sign, and span 0.26 eV, or 20% of r²SCAN+rVV10's value. RPBE, without dispersion, has the same sign as r²SCAN+rVV10.", "zero_point_term_to_add_eV": {"r²SCAN+rVV10": 0.08}}, {"quantity": "reaction energy before anything leaves", "definition": "The energy of the path's end less that of the reactants apart.", "eV": {"r²SCAN+rVV10": -1.68, "HSE06-D3(BJ)": -1.74, "rev-vdW-DF2": -1.5, "RPBE": -0.94}, "agreement": "The slab's 3 methods with dispersion agree on the sign, and span 0.24 eV, or 14% of r²SCAN+rVV10's value. RPBE, without dispersion, has the same sign as r²SCAN+rVV10.", "zero_point_term_to_add_eV": {"r²SCAN+rVV10": 0.21}}, {"quantity": "desorption energy of what leaves", "definition": "The energy of the products apart less that of the path's end. It includes the surface's relaxation afterwards, and no barrier to it was searched for.", "eV": {"r²SCAN+rVV10": 0.38, "HSE06-D3(BJ)": 0.28, "rev-vdW-DF2": 0.31, "RPBE": -0.04}, "agreement": "The slab's 3 methods with dispersion agree on the sign, and span 0.10 eV, or 26% of r²SCAN+rVV10's value. RPBE, without dispersion, has the opposite sign to r²SCAN+rVV10.", "zero_point_term_to_add_eV": {"r²SCAN+rVV10": -0.13}}], "notes": ["A separate search over sites and conformers found no product of this equation alone that lies more than 0.05 eV below this path's."], "states": {"about": "All of these are r²SCAN+rVV10's, unless a key names another method. An atom's number is its place in the cell, and a bonded neighbour is any atom within about 1.3 times the sum of the covalent radii, which at a saddle can be a mere contact. Energies count from the surface before the step, with any arriving gas far away. Stiff vibrations are the harmonic ones above 1300 cm⁻¹, of the atoms around the reacting bonds alone. A slab's gap and edges are those of the whole thin slab at its k-points, surface states and underside included, so they aren't the material's own. Where a molecule has no bound empty level, its LUMO is a state of its box. The dipole is the whole cell's, and is positive where its positive end is on top. Bader's charges are from VASP's smooth valence density, in basins that critic2 found, and in tests lay up to 0.23 e from those of our DFT code (about 6% of Si's, and 10% of H's). ", "in_order": [{"state": "the surface before the step", "is": "a minimum", "lengths_Å": {"O88–La74": 2.71, "O88–La76": 2.51, "O88–La80": 2.72}, "stiff_vibrations_per_cm": [3794, 3826, 3827], "bonded_neighbours_Å": {"La74": "8 O at 2.35 to 2.89", "La76": "O85 2.31, O64 2.34, O82 2.42, O91 2.47, O102 2.48, O88 2.51", "La80": "8 O at 2.32 to 2.79", "O88": "H97 0.96, La76 2.51, La74 2.71, La80 2.72"}, "bader_charges_e": {"La74": 2.15, "La76": 2.18, "La80": 2.14, "O88": -1.38}, "gap_eV": {"r²SCAN+rVV10": 3.76, "HSE06-D3(BJ)": 4.35}, "band_edges_from_the_vacuum_eV": {"r²SCAN+rVV10": {"highest_filled": -4.61, "lowest_empty": -0.85}, "HSE06-D3(BJ)": {"highest_filled": -5.24, "lowest_empty": -0.89}}, "dipole_e_Å": 0.69}, {"state": "the arriving gas", "is": "a molecule of HCl", "lengths_Å": {"Cl109–H110": 1.28}, "stiff_vibrations_per_cm": [2979], "bonded_neighbours_Å": {"Cl109": "H110 1.28", "H110": "Cl109 1.28"}, "bader_charges_e": {"Cl109": -0.3, "H110": 0.3}, "homo_lumo_gap_eV": {"r²SCAN+rVV10": 7.79, "HSE06-D3(BJ)": 8.3}}, {"state": "the path's start", "is": "no minimum, but the point from which DFT's free relaxation began, as the potential's search placed it", "energy_eV": -0.27, "lengths_Å": {"La76–Cl109": 4.95, "O88–H110": 2.49, "Cl109–H110": 1.29, "O88–La74": 2.6, "O88–La76": 2.52, "O88–La80": 3.42}}, {"state": "the path's end", "is": "a minimum", "energy_eV": -1.68, "lengths_Å": {"La76–Cl109": 3.18, "O88–H110": 0.97, "Cl109–H110": 2.32, "O88–La74": 2.77, "O88–La76": 3.09, "O88–La80": 3.15}, "stiff_vibrations_per_cm": [1569, 3003, 3612, 3764, 3810], "bonded_neighbours_Å": {"La74": "8 O at 2.35 to 2.83", "La76": "O82 2.33, O85 2.34, O64 2.37, O102 2.51, O91 2.54, Cl109 3.18", "La80": "O85 2.33, O84 2.35, O101 2.55, O71 2.55, O89 2.57, O69 2.63, O92 2.71", "O88": "H110 0.97, H97 1.00, La74 2.77", "Cl109": "La79 3.11, La76 3.18", "H110": "O88 0.97"}, "bader_charges_e": {"La74": 2.15, "La76": 2.14, "La80": 2.13, "O88": -1.37, "Cl109": -0.8, "H110": 0.65}, "gap_eV": {"r²SCAN+rVV10": 4.03, "HSE06-D3(BJ)": 4.73}, "dipole_e_Å": 0.31, "other_bonds_since_the_reactants": "La79–Cl109 formed, and La79–O91 parted"}, {"state": "the surface after the step", "is": "a minimum", "lengths_Å": {"La76–Cl109": 3.06}, "stiff_vibrations_per_cm": [3825, 3826], "bonded_neighbours_Å": {"La74": "O64 2.33, O84 2.35, O93 2.52, O68 2.58, O100 2.65, O86 2.73, O72 2.74, Cl109 3.17", "La76": "O85 2.31, O64 2.31, O82 2.36, O91 2.47, O102 2.48, Cl109 3.06", "La80": "O85 2.33, O84 2.35, O101 2.51, O71 2.60, O92 2.66, O89 2.71, O69 2.72, Cl109 3.18", "Cl109": "La76 3.06, La74 3.17, La80 3.18"}, "bader_charges_e": {"La74": 2.13, "La76": 2.14, "La80": 2.13, "Cl109": -0.81}, "gap_eV": {"r²SCAN+rVV10": 3.94, "HSE06-D3(BJ)": 4.55}, "band_edges_from_the_vacuum_eV": {"r²SCAN+rVV10": {"highest_filled": -4.85, "lowest_empty": -0.92}, "HSE06-D3(BJ)": {"highest_filled": -5.5, "lowest_empty": -0.96}}, "dipole_e_Å": 0.48, "other_bonds_since_the_reactants": "La74–Cl109 and La80–Cl109 formed"}, {"state": "the leaving gas", "is": "a molecule of H₂O", "lengths_Å": {"O88–H110": 0.96}, "stiff_vibrations_per_cm": [1635, 3783, 3886], "bonded_neighbours_Å": {"O88": "H110 0.96, H97 0.96", "H110": "O88 0.96"}, "bader_charges_e": {"O88": -1.24, "H110": 0.62}, "homo_lumo_gap_eV": {"r²SCAN+rVV10": 7.19, "HSE06-D3(BJ)": 7.96}}]}, "structures": {"about": "Positions in Å of the reacting groups and the atoms that hold them, with the vacuum along +z. The minima and saddles are r²SCAN+rVV10's. The slab is periodic in its plane, so two bonded atoms may be printed a cell apart.", "the path's start": "O64 1.79 5.73 15.18; La74 2.15 7.93 15.97; La76 0.03 4.65 16.28; La79 3.72 4.48 15.88; La80 -2.09 8.06 15.79; O82 -0.12 2.39 15.37; O85 -1.62 5.86 15.19; O88 0.50 6.74 17.60; O91 1.89 3.47 17.44; H97 0.01 7.48 18.00; O102 -1.92 3.63 17.42; Cl109 0.91 5.36 21.09; H110 0.77 5.93 19.94", "the path's end": "O64 1.78 5.83 15.24; La74 2.23 8.07 15.80; La76 0.11 4.47 16.21; La79 3.73 4.58 15.95; La80 -2.08 8.01 15.75; O82 -0.24 2.45 15.09; O85 -1.56 5.80 15.24; O88 0.33 7.20 17.62; O91 0.92 2.42 17.49; H97 -0.15 8.04 17.90; O102 -1.97 3.65 17.37; Cl109 2.15 4.93 18.61; H110 0.74 6.77 18.38"}, "run_times": ["search for the step's paths with the learned potential PET-MAD and D3(BJ) (110 atoms): 2,146 s on 16 vCPUs (AMD EPYC).", "starts for a second search with the learned potential PET-MAD and D3(BJ) (110 atoms): 322 s on 8 vCPUs (AMD EPYC).", "searches for saddles and their ends with a learned potential, and not DFT (110 atoms): 105 s on one shared H100.", "single points on a second search's paths with the learned potential PET-MAD and D3(BJ) (110 atoms): 232 s on 4 vCPUs (Intel Xeon).", "r²SCAN+rVV10 relaxation in VASP, with the learned potential PET-MAD choosing the steps, 9 runs (107 to 108 atoms): 1,195 to 10,209 s each on 32 vCPUs (AMD EPYC, Intel Xeon).", "r²SCAN+rVV10 single point in VASP, after a rough start in RPBE, 10 runs (107 to 110 atoms): 630 to 1,511 s each on 32 vCPUs (AMD EPYC, Intel Xeon).", "r²SCAN+rVV10 relaxation of a molecule in VASP, with the learned potential PET-MAD choosing the steps, 2 runs (2 to 3 atoms): 57 to 126 s each on 8 vCPUs (AMD EPYC, Intel Xeon).", "r²SCAN+rVV10 single point of a molecule in VASP, after a rough start in RPBE, 2 runs (2 to 3 atoms): 91 to 102 s each on 8 vCPUs (AMD EPYC).", "r²SCAN+rVV10 search for saddles and their ends in VASP, with the learned potential PET-MAD choosing the steps (110 atoms): 9,333 s on 32 vCPUs (Intel Xeon).", "search for the lowest product with the learned potential PET-MAD and D3(BJ) (110 atoms): 206 s on 16 vCPUs (Intel Xeon).", "first guesses at the step's saddles with the learned potential PET-MAD and D3(BJ) (110 atoms): 486 s on 16 vCPUs (AMD EPYC).", "relaxations with a learned potential, and not DFT (107 atoms): 32 s on one shared H100.", "checks of the proposed structures with the learned potential PET-MAD and D3(BJ) (110 atoms): 37 s on 8 vCPUs (Intel Xeon).", "relaxations with the learned potential PET-MAD and D3(BJ) (107 atoms): 74 s on 8 vCPUs (Intel Xeon).", "rev-vdW-DF2 single point of a molecule in VASP, after a rough start in RPBE, 2 runs (2 to 3 atoms): 36 to 48 s each on 8 vCPUs (AMD EPYC).", "RPBE single point of a molecule in VASP, after a rough start in RPBE, 2 runs (2 to 3 atoms): 22 to 26 s each on 8 vCPUs (AMD EPYC).", "HSE06-D3(BJ) single point of a molecule in VASP, after a rough start in RPBE, 2 runs (2 to 3 atoms): 32 to 37 s each on 8 vCPUs (AMD EPYC).", "rev-vdW-DF2 single point in VASP, after a rough start in RPBE, 3 runs (107 to 110 atoms): 635 to 737 s each on 16 vCPUs (AMD EPYC, Intel Xeon).", "RPBE single point in VASP, after a rough start in RPBE, 3 runs (107 to 110 atoms): 434 to 951 s each on 16 vCPUs (AMD EPYC, Intel Xeon).", "HSE06-D3(BJ) single point in VASP, after a rough start in RPBE, 3 runs (107 to 110 atoms): 845 to 2,240 s each on 32 vCPUs (AMD EPYC, Intel Xeon).", "r²SCAN+rVV10 force constants by finite differences in VASP, 3 runs (107 to 110 atoms): 12,065 to 14,720 s each on 32 vCPUs (AMD EPYC, Intel Xeon).", "r²SCAN+rVV10 force constants by finite differences in VASP, 2 runs (2 to 3 atoms): 351 to 359 s each on 8 vCPUs (AMD EPYC)."]}